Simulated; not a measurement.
{"formula": "VCoGa", "space_group": "P-62m", "property": "magnetic ground state among collinear orders", "method": {"name": "r²SCAN", "program": "dft", "known_error": "On metals of V to Ni other than oxides and halides in our tests, it told rightly whether a magnet has a net moment or is an antiferromagnet in 82 of 96, made strong magnets' net moments 14% too large on average, and gave moments to 13 of 22 that have no magnetic order. Its competing phases and elements may have used any of our builds. Put on one zero, their energies agreed within 0.13 meV per atom in nine of ten, but about one magnetic run in fifty ended in another state."}, "notes": ["The moments are spins alone, and a site's is that within a sphere whose radius is about 0.4 of its atom's shortest bond.", "A label such as Co1 counts that element's sites, in the structure's order.", "r²SCAN puts the magnetic metals Cr, Fe and Co too low in energy beside many of their compounds, so one that has been made can seem unstable, most of all where that element is among its competing phases.", "Plain r²SCAN's moments in the antiferromagnetic metals that we tested were about right where the measured ones are large, but 1 to 2 μB too high where those are about 2 μB or less. Plain r²SCAN also gives moments, small or large, to many metals that have no magnetic order."], "caution": "Some of these results are doubtful; see the notes after them.", "structure": {"cell": {"a": 6.927, "c": 2.665}, "sites": [["V", "3f", 0.3654, 0, 0], ["Co", "1a", 0, 0, 0], ["Co", "2d", "1/3", "2/3", 0.5], ["Ga", "3g", 0.7013, 0, 0.5]], "relaxed_in": "r²SCAN", "starting_structure": "a calculated one from the Alexandria database"}, "values": {"magnetic_order": "antiferromagnetic", "kind_of_order_is_decided_in_this_method": true, "net_moment_μB_per_formula_unit": 0.0, "site_moments_μB": {"V": [0.71, -0.71], "Co1": [0.68, -0.68]}, "list_of_orders": [{"order": "the ground state's order (spins opposed in all of the Co1–V pairs at 2.54 Å, all of the Co1–Co1 pairs at 2.67 Å, none of the V–V pairs at 3.79 Å and none of the Co1–Co1 pairs at 6.90 Å)", "energy_meV_per_magnetic_atom": -5.2}, {"order": "spins opposed in all of the Co1–V pairs at 2.54 Å, all of the Co1–Co1 pairs at 2.67 Å, 2/3 of the V–V pairs at 3.79 Å and 2/3 of the Co1–Co1 pairs at 6.90 Å (0.5 μB on V)", "energy_meV_per_magnetic_atom": -2.3}, {"order": "parallel spins (0.1 μB on V)", "energy_meV_per_magnetic_atom": 0}]}, "ground_state": {"method": "r²SCAN", "program": "dft", "energy_above_hull_meV_per_atom": 94}, "notes_on_the_results": {"notes": ["By their coarse meshes of k-points, the list's energies can be several meV off.", "Spins are opposed in all of the Co1–V pairs at 2.53 Å and in all of the Co1–Co1 pairs at 2.67 Å. DFT often gives a metal weak moments that the real one lacks, so this one's may not be real.", "This is the lowest state found from seven collinear starts. The list's distances and energies, per magnetic atom, are from rougher runs with fewer k-points, on the structure relaxed from parallel spins. With the two compared states relaxed and with the full k-points, this state lies 7.9 meV per magnetic atom below parallel spins. The list leaves out further states, from +1.0 up. The atoms that count as magnetic here are all of the V and 1/3 of the Co."]}}